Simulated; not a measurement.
{"formula": "HoTiGe", "space_group": "P4/nmm", "property": "orbital make-up of the electronic states", "method": {"name": "r²SCAN, with Löwdin's projections of the states", "program": "our DFT code", "known_error": "In our tests on 61 crystals, our DFT code and VASP agreed within 0.05 eV on a centre and 1 point on a share nine times in ten, but another choice of orbitals often changes a share by 10 to 60% of itself, and typically moves a centre by 0.1 eV, or by 0.3 for an early metal's d and 0.7 for a metal's p."}, "notes": ["Our DFT code projects the states on free atoms' orbitals, made orthogonal by Löwdin's method, and our own script averages over energy, so counts and shares are approximate.", "A shell's centre is the mean energy of the middle 80% of its filled states, over all its element's atoms, and its marks are the means around their 10% and 90% points. Its count includes its share of the bonds, so a formally empty shell has one too.", "Energies are from the Fermi level, and states are counted down to −17 eV. A shell may have gaps between its marks, so its centre is a mean and needn't be a level. Weight in a distant band can pull a mark far out, and the centre too.", "Densities of states are of both spins, and are converged to about 5%, except beside narrow peaks and in dips. Those at the Fermi level are averaged over about 0.1 eV, so beside a steep edge they take in its tail.", "The rest of the states lies in shells that aren't named, such as most elements' outer s, or in no orbital, as between the atoms. Most metals' empty p shells aren't projected on, so their neighbours' counts and shares take in part of that weight.", "The d shell of Ho is wide enough to take in part of the neighbours' states, so its weight in the filled states and at the Fermi level can be too high.", "The remaining notes are on the crystal's structure and ground state.", "Ho is calculated as trivalent, with its 4f electrons held in the core, so their moment and levels are left out. Its PAW file is pslibrary's, regenerated with an added f projector that was set by agreement with VASP.", "r²SCAN can give a metal moments that are too large, or that the real one lacks, and can choose the wrong order."], "caution": "The crystal's structure or ground state is in some doubt; see the notes after the results.", "structure": {"origin_choice": 2, "cell": {"a": 4.024, "c": 7.67}, "sites": [["Ho", "2c", 0.25, 0.25, 0.3476], ["Ti", "2a", 0.75, 0.25, 0], ["Ge", "2c", 0.25, 0.25, 0.7555]], "relaxed_in": "r²SCAN", "starting_structure": "a measured one from the Crystallography Open Database"}, "values": {"filled_shells": {"Ho 5d": {"electrons_per_atom": 2.1, "centre_eV": -1.92, "lower_mark_eV": -6.5, "upper_mark_eV": -0.3}, "Ti 3d": {"electrons_per_atom": 2.9, "centre_eV": -1.35, "lower_mark_eV": -3.6, "upper_mark_eV": -0.4}, "Ge 4s": {"electrons_per_atom": 1.3, "centre_eV": -8.65, "lower_mark_eV": -9.3, "upper_mark_eV": -7.0}, "Ge 4p": {"electrons_per_atom": 3.3, "centre_eV": -2.45, "lower_mark_eV": -4.0, "upper_mark_eV": -1.1}}, "states_at_the_fermi_level_per_eV_per_atom": 0.38, "mean_states_per_eV_per_atom_in_ranges_from_the_fermi_level": {"−1.5 to 0 eV": 0.75, "−0.3 to 0 eV": 0.4, "0 to 0.3 eV": 0.45, "0 to 1.5 eV": 0.68}, "shares_at_the_fermi_level_percent": {"Ho 5d": 45, "Ti 3d": 40, "Ge 4p": 8, "the rest": 6}, "states_at_the_fermi_level_per_eV_per_atom_of_its_element": {"Ho 5d": 0.51, "Ti 3d": 0.46, "Ge 4s": 0.004, "Ge 4p": 0.096}}, "ground_state": {"method": "r²SCAN", "program": "our DFT code", "energy_above_hull_meV_per_atom": 0, "magnetic_order_without_4f_moments": "ferromagnetic"}, "notes_on_the_results": {"notes": ["Within 1.5 eV of the Fermi level the density of states, per eV and atom and averaged over about 0.1 eV, is highest (1.75) at −0.70 eV. It stays above half of that from −0.93 to −0.43 eV. Within 1.5 eV of the Fermi level it is lowest (0.32) at −1.30 eV.", "The remaining notes are on the crystal's structure and ground state.", "Learned potentials relaxed some other structures of this formula and put them higher, and DFT didn't calculate them, so one may still be lower.", "A non-collinear magnetic order, of which none was calculated, is likely to be lower."]}, "run_times": {"this_property": ["Our DFT code, r²SCAN single point with density of states (6 atoms, 405 k-points, 2,304-point k-mesh for the density of states, spin-polarised): 19 s on 16 vCPUs (AMD EPYC)."]}}